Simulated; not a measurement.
{"property": "binding of a point defect to a dislocation", "host": "AlN", "host_structure": "wurtzite", "dislocation": "threading mixed (a+c) dislocation", "burgers_vector": "1/3⟨11-23⟩, 5.87 Å long", "line": "[0001]", "glide_plane": "{1-100}", "form": "a bonding that the learned potential proposed, split or spread over 8 Å", "defect": "Fe in place of Al", "series": ["Substitutes for Al, and its vacancy, at the threading mixed (a+c) dislocation in AlN, by defect", "Fe in place of Al at the dislocations of AlN, by dislocation"], "definition": "The defect's energy in the perfect crystal less that at its best place found at the core, each over the same cell without it, so that a positive value means attraction. The defect is defined by the atoms added and removed, and may take any shape. The main value has the Fermi level at the middle of each method's own gap, and on each side the charge that HSE06 makes stable there, among those found. The cores' own bands keep their filling.", "cell": "A periodic cell of 672 atoms, 10.0 Å long along the line, has two straight dislocations of opposite sign. Each lies 17 Å from the nearest other, and the cell was strained to cancel its mean stress, except along the line. One dislocation takes the defect.", "method": "Plane-wave PAW DFT in our DFT code, at 0 K, with no vibrations or spin–orbit coupling. Every run has a cutoff of 330 eV (the middle of its fade, and below the program's default for many elements) and Gaussian smearing of 0.01 eV. r²SCAN relaxed the structures, at its own lattice. The values in HSE06 and a dielectric-dependent r²SCAN hybrid (23.6% exact exchange, which is 1/ε∞ in r²SCAN) are single points on those. Each supercell's energy follows our DFT code's search for lower electronic states, magnetic ones included. The reference is a perfect supercell of 672 atoms with the same length along the line. Forces are under 0.02 eV/Å, at the k-point (¼, ¼, ¼). Charged cells have Kumagai and Oba's correction, with r²SCAN's static permittivity (a mean of 8.2), and the two cells are aligned by the potential at the atoms farthest from the cores. A charge counts only where our own test finds its carriers bound to the defect, and not spread through the cell or along a core. A carrier that only a hybrid's own relaxation would trap is missed.", "search": "At the core the learned potential PET-OMat made 65 relaxations, from unlike sites and from random leaps. At each charge of the main search another learned potential relaxed 45 starts. DFT relaxed 13 structures: the lowest of those and some sites picked for their strain or bonding, and at other charges its own lowest. The perfect crystal was searched likewise, with 5 in DFT.", "known_errors": "This kind of calculation missed its small check against measurements. In Si, r²SCAN binds neutral O 44% and neutral B 90% more strongly than measured, and neutral Au 53% more weakly, though measurements average over sites. A weaker check of sites, mostly against images of nitride alloys, passed with 9 of 10: in eight cases in GaN, AlN and diamond (four from one experiment) r²SCAN puts the solute on the observed side of the core, as its size alone would, and in GaN it picks the dislocation that gathers more Al, but not the one that gathers more Mg. Binding energies in other hosts, and the charge levels, are unchecked. In 15 repeats, a cell with 1.8 times the atoms changed r²SCAN's binding by 0.025 eV (3%) on average, and by up to 0.08 eV (20%) for a charged dopant in GaAs. In 5, a longer line changed it by 0.016 eV (1%) on average. In 29 random cases, two searches from different seeds, one twice as wide and neither with exchanges of atoms, gave main values within 0.05 eV in 25. For a vacancy and an interstitial in SiC they differed by 0.6 and 0.7 eV (19 and 66%). In 6 cases the energy at some charge differed by over 0.1 eV, so the other charges and the levels are less sure. On 67 bindings in 14 semiconductors, r²SCAN in VASP differed by 0.024 eV (2%) on average, and at most by 0.18 eV (43%), for Cu in InP. That leaves out five in which VASP ended in another spin state, and those in which it gave no value. In 58 tests of r²SCAN, PBEsol and RPBE on small cells, these settings gave forces within 0.5% of those at 600 eV with the default cores.", "charge": {"at_the_core": -1, "in_the_perfect_crystal": 0}, "binding_energy_eV": {"r²SCAN": 1.15, "HSE06": 0.96, "dielectric-dependent r²SCAN hybrid": 0.89}, "agreement": "All find attraction. They span 0.26 eV, or 26% of their mean size.", "second_code": {"about": "r²SCAN single points on the same structures and k-points, in VASP at 520 eV with its own PAW files and from the same starting moments, with the charge 0 on both sides.", "binding_eV": {"VASP": 1.21, "our DFT code": 1.21}}, "by_charge": {"+2": {"r²SCAN at the core": "not calculated", "r²SCAN in the perfect crystal": "4 N at 1.83–1.85 Å, 3.0 μB, and metastable, as freeing carriers to a band gains 0.22 eV"}, "+1": {"r²SCAN at the core": "3 N at 1.75–1.95 Å, 4.0 μB", "r²SCAN in the perfect crystal": "4 N at 1.87–1.91 Å, 4.0 μB", "binding_eV": {"r²SCAN": 2.19, "HSE06": 2.13}}, "0": {"r²SCAN at the core": "3 N at 1.76–1.97 Å, 3.0 μB", "r²SCAN in the perfect crystal": "4 N at 1.96–1.97 Å, 5.0 μB", "binding_eV": {"r²SCAN": 1.21, "HSE06": 0.87}}, "−1": {"r²SCAN at the core": "3 N at 1.88–1.95 Å, 4.0 μB", "r²SCAN in the perfect crystal": "4 N at 2.01–2.06 Å, 4.0 μB", "binding_eV": {"r²SCAN": 1.79, "HSE06": 1.52}}, "−2": {"r²SCAN at the core": "3 N at 2.06–2.20 Å, 3.0 μB, but not stable while the clean core is neutral, so the core itself may hold these carriers", "r²SCAN in the perfect crystal": "4 N at 2.07–2.12 Å, 3.0 μB, and metastable, as freeing carriers to a band gains 0.08 eV"}}, "charge_levels": {"about": "Transitions between the charges that count, in eV above the perfect crystal's valence edge, so with no shallow, hydrogen-like ones. HSE06 has only the charges that r²SCAN makes stable in or near its gap, at the core or in the crystal. The core's are given only within the window in which the clean core stays neutral, as judged by the clean array's bands and by opening or forming a bond to trap two carriers, with like trials of one. Here it's narrowed by a deeper trap, which separate runs found by relaxing a guest's charged form without the guest.", "r²SCAN": {"crystal's_gap": 4.91, "in_the_perfect_crystal": {"+1/0": 0.34, "0/−1": 3.1}, "window": [0.9, 3.23], "at_the_core": {"+1/0": 1.32, "0/−1": 2.51}, "binding_eV_with_the_Fermi_level_at_the_window's_ends": [1.62, 1.79]}, "HSE06": {"crystal's_gap": 5.59, "in_the_perfect_crystal": {"+1/0": 0.39, "0/−1": 3.36}, "window": [1.35, 3.78], "at_the_core": {"+1/0": 1.65, "0/−1": 2.7}, "binding_eV_with_the_Fermi_level_at_the_window's_ends": [1.17, 1.52]}}, "by_place": {"about": "r²SCAN's binding at each unlike place that it relaxed, with the charge 0 there and in the perfect crystal.", "columns": ["x from the core's middle (Å)", "y", "the clean site's volume (% over the crystal's)", "nearest atoms", "binding (eV)"], "rows": [[0.1, 4.2, 6.3, "3 N at 1.76–1.97 Å, with 3 μB, for 5 in the crystal", 1.21], [-0.1, -3.8, 15.1, "4 N at 1.96–2.28 Å", 0.78], [1.5, 5.0, -8.5, "4 N at 1.86–2.03 Å", 0.3], [7.7, -8.6, -0.1, "4 N at 1.95–1.97 Å", 0.01, "between the dislocations"]]}, "structures_in_r²SCAN": {"about": "Of the main states. Atoms are given in Å from the guest, with z along the line, and at the core y normal to {1-100}. The crystal's nearest neighbours are 1.89 Å apart. A Löwdin charge depends on its basis, and suits only a comparison of the two places.", "clean_core": {"period_ang": 4.98, "in_4.98_ang_of_line": {"rings_of_3_4_5_or_7_atoms": {"4": 2}, "atoms_without_their_four_usual_neighbours": {"Al bonded to 3 N": 2, "N bonded to 3 Al": 2}}, "shortest_and_longest_bonds_ang": {"Al–N": [1.78, 2.21]}, "least_and_greatest_bond_angle_deg": [82, 145]}, "at_the_core": {"ang_from_the_core's_middle": 4.4, "side": "the extra half-plane's (compressed)", "clean_site's_Voronoi_volume_percent_over_the_crystal's": 6.3, "clean_site's_neighbours": {"N": 3}, "electron's_potential_energy_at_the_clean_site_over_the_far_atoms'_eV": -0.55, "nearest_atoms": "3 N at 1.88–1.95 Å", "ang_off_its_site": 0.08, "host_atoms_that_moved_over_0.3_bonds": 0, "Lowdin_charge_e": 1.2, "moment_added_to_the_cell_muB": 4.0, "guest's_Hirshfeld_moment_muB": 3.26, "charge_correction_eV": 0.05, "atoms": ["Fe 0.00 0.00 0.00", "N -1.68 0.78 -0.33", "N -0.27 -0.32 1.85", "N 1.36 0.85 -1.10", "Al 1.29 0.67 2.06", "Al -1.47 0.69 -2.18", "Al -0.91 -2.30 1.29", "N 0.90 -2.61 0.60", "Al 1.44 2.49 -0.29", "Al 2.81 -0.18 -0.80", "Al -1.57 2.50 0.22", "N 2.78 -0.13 1.08", "Al 0.80 -2.63 -1.30", "Al -2.97 -0.16 0.73", "N -0.17 -0.21 -3.20", "Al -1.54 0.70 2.78", "N 1.39 2.48 1.60", "Al 1.38 0.71 -2.92", "N -2.64 -1.95 0.47", "N -1.06 -2.61 -1.85", "Al 2.47 -1.92 1.35"]}, "in_the_perfect_crystal": {"nearest_atoms": "4 N at 1.96–1.97 Å", "ang_off_its_site": 0.01, "host_atoms_that_moved_over_0.3_bonds": 0, "Lowdin_charge_e": 1.58, "moment_added_to_the_cell_muB": 5.0, "guest's_Hirshfeld_moment_muB": 3.89, "relaxation_volume_from_the_cell's_pressure_ang3": 2.6, "atoms": ["Fe 0.00 0.00 0.00", "N 1.61 -0.93 -0.61", "N 0.00 1.86 -0.61", "N -1.61 -0.93 -0.61", "N 0.00 0.00 1.97", "N 0.00 0.00 -3.07", "Al 0.00 1.80 -2.50", "Al 1.56 -0.90 -2.50", "Al -1.56 -0.90 -2.50", "Al 0.00 1.81 2.50", "Al -1.56 -0.90 2.50", "Al 1.56 -0.90 2.50", "Al -1.56 2.70 0.01", "Al 1.56 2.70 0.01", "Al -3.12 0.00 0.01", "Al 3.12 0.00 0.01", "Al -1.56 -2.71 0.01", "Al 1.56 -2.71 0.01"]}}, "run_times": ["r²SCAN relaxation of the host alone in the dipole's cell, with a search for lower electronic states, in our DFT code (672 atoms): 486 s on 16 vCPUs (AMD EPYC).", "a search of a defect's sites and shapes, with the learned potential PET-OMat, 2 runs (672 atoms): 166 to 262 s each on 16 vCPUs (AMD EPYC).", "r²SCAN relaxation of the defect in the dipole's cell, with a search for lower electronic states, in our DFT code, 13 runs (672 atoms): 912 to 2,689 s each on 16 vCPUs (AMD EPYC, Intel Xeon).", "relaxations with a learned potential, and not DFT, 9 runs (672 atoms): 5 to 14 s each on one shared H100.", "r²SCAN relaxation of the host after the guest has left, in the dipole's cell, with a search for lower electronic states, in our DFT code, 2 runs (672 atoms): 693 to 1,086 s each on 16 vCPUs (AMD EPYC, Intel Xeon).", "HSE06 single point of the defect in the dipole's cell, with a search for lower electronic states, in our DFT code, 4 runs (672 atoms): 2,975 to 4,703 s each on 32 vCPUs (AMD EPYC, Intel Xeon).", "HSE06 single point of the host alone in the dipole's cell, with a search for lower electronic states, in our DFT code (672 atoms): 36 s on one H200.", "r²SCAN relaxation of carriers that the clean core traps, in the dipole's cell, with a search for lower electronic states, in our DFT code, 10 runs (672 atoms): 602 to 3,922 s each on 16 vCPUs (AMD EPYC, Intel Xeon).", "HSE06 single point of carriers that the clean core traps, in the dipole's cell, with a search for lower electronic states, in our DFT code, 2 runs (672 atoms): 37 to 50 s each on one H200.", "HSE06 single point of carriers that the clean core traps, in the dipole's cell, with a search for lower electronic states, in our DFT code, 4 runs (672 atoms): 1,436 to 2,015 s each on 32 vCPUs (Intel Xeon).", "dielectric-dependent r²SCAN hybrid single point of the defect in the dipole's cell, with a search for lower electronic states, in our DFT code (672 atoms): 168 s on one H100.", "dielectric-dependent r²SCAN hybrid single point of the host alone in the dipole's cell, with a search for lower electronic states, in our DFT code (672 atoms): 53 s on one H200.", "r²SCAN relaxation of the host alone in the perfect supercell, with a search for lower electronic states, in our DFT code (672 atoms): 371 s on 16 vCPUs (AMD EPYC).", "r²SCAN relaxation of the defect in the perfect supercell, with a search for lower electronic states, in our DFT code, 5 runs (672 atoms): 1,480 to 4,490 s each on 16 vCPUs (AMD EPYC, Intel Xeon).", "HSE06 single point of the defect in the perfect supercell, with a search for lower electronic states, in our DFT code, 5 runs (672 atoms): 82 to 222 s each on one H100.", "HSE06 single point of the host alone in the perfect supercell, with a search for lower electronic states, in our DFT code (672 atoms): 45 s on one H200.", "HSE06 single point of the defect in the perfect supercell, with a search for lower electronic states, in our DFT code, which lacked memory, which ended unfinished: 7,607 s on 32 vCPUs (Intel Xeon).", "dielectric-dependent r²SCAN hybrid single point of the defect in the perfect supercell, with a search for lower electronic states, in our DFT code (672 atoms): 115 s on one H100.", "dielectric-dependent r²SCAN hybrid single point of the host alone in the perfect supercell, with a search for lower electronic states, in our DFT code (672 atoms): 54 s on one H200."]}